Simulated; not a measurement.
{"formula": "BiTiBO5", "space_group": "C2/c", "property": "infrared spectrum", "method": {"name": "r²SCAN, from the harmonic vibrations at Γ and the Born charges", "program": "dft", "known_error": "In our tests of r²SCAN on 200 measured infrared and Raman lines of 41 crystals, half of the frequencies were within 1.6% and nine in ten within 7%, soft ones worst, but no intensity was compared with a measurement."}, "notes": ["By symmetry, the optical modes are 9Ag + 12Bg, seen in Raman spectra alone; and 11Au + 13Bu, seen in infrared spectra alone.", "Only a few kinds of bond are examined in naming a mode's motion, so it may also stretch others.", "The lines are at their harmonic, transverse frequencies, and a negative one is imaginary. Stability away from Γ wasn't calculated. Intensities are areas, averaged over directions and for a mole of the formula as it's written. A relative one has the largest as 100, and is null where symmetry forbids the line. Brackets give the direction of the field that is absorbed. Only the main shares of the kinetic energy are given.", "The values leave out spin–orbit coupling."], "caution": "Some of these results are doubtful; see the notes after them.", "values": {"infrared_active_lines": 24, "strongest_line_cm-1": null, "as_calculated_for_the_unstable_structure": {"strongest_line_cm-1": 567, "its_intensity_km_per_mol": 2467, "total_intensity_km_per_mol": 14726, "highest_polar_longitudinal_frequency_cm-1": 953, "lines": [{"frequency_cm-1": -72, "symmetry": "Bu (⊥ b)", "relative_intensity": 24, "raman_active": false, "kinetic_energy": "O 46%, Bi 29%, Ti 22%"}, {"frequency_cm-1": -39, "symmetry": "Bg", "relative_intensity": null, "raman_active": true, "kinetic_energy": "Bi 85%"}, {"frequency_cm-1": -31, "symmetry": "Bu (⊥ b)", "relative_intensity": 44, "raman_active": false, "kinetic_energy": "O 52%, Bi 31%"}, {"frequency_cm-1": 84, "symmetry": "Au (∥ b)", "relative_intensity": 5, "raman_active": false, "kinetic_energy": "Ti 52%, Bi 24%, O 20%"}, {"frequency_cm-1": 90, "symmetry": "Bg", "relative_intensity": null, "raman_active": true, "kinetic_energy": "O 70%, Bi 25%"}, {"frequency_cm-1": 109, "symmetry": "Ag", "relative_intensity": null, "raman_active": true, "kinetic_energy": "Bi 94%"}, {"frequency_cm-1": 123, "symmetry": "Bg", "relative_intensity": null, "raman_active": true, "kinetic_energy": "Bi 88%"}, {"frequency_cm-1": 154, "symmetry": "Bu (⊥ b)", "relative_intensity": 21, "raman_active": false, "kinetic_energy": "Ti 65%, O 27%"}, {"frequency_cm-1": 215, "symmetry": "Bg", "relative_intensity": null, "raman_active": true, "kinetic_energy": "O 98%", "motion": "turns BO₄ groups"}, {"frequency_cm-1": 217, "symmetry": "Bu (⊥ b)", "relative_intensity": 15, "raman_active": false, "kinetic_energy": "Ti 48%, O 44%"}, {"frequency_cm-1": 243, "symmetry": "Bu (⊥ b)", "relative_intensity": 25, "raman_active": false, "kinetic_energy": "O 52%, Ti 44%"}, {"frequency_cm-1": 246, "symmetry": "Au (∥ b)", "relative_intensity": 35, "raman_active": false, "kinetic_energy": "O 78%"}, {"frequency_cm-1": 257, "symmetry": "Bu (⊥ b)", "relative_intensity": 19, "raman_active": false, "kinetic_energy": "O 71%, Ti 25%"}, {"frequency_cm-1": 259, "symmetry": "Au (∥ b)", "relative_intensity": 66, "raman_active": false, "kinetic_energy": "O 64%, Ti 35%", "motion": "stretches Ti–O"}, {"frequency_cm-1": 276, "symmetry": "Bu (⊥ b)", "relative_intensity": 43, "raman_active": false, "kinetic_energy": "O 55%, Ti 38%"}, {"frequency_cm-1": 276, "symmetry": "Ag", "relative_intensity": null, "raman_active": true, "kinetic_energy": "O 92%"}, {"frequency_cm-1": 297, "symmetry": "Au (∥ b)", "relative_intensity": 0, "raman_active": false, "kinetic_energy": "Ti 80%, O 15%"}, {"frequency_cm-1": 323, "symmetry": "Bg", "relative_intensity": null, "raman_active": true, "kinetic_energy": "O 93%", "motion": "turns BO₄ groups"}, {"frequency_cm-1": 347, "symmetry": "Bg", "relative_intensity": null, "raman_active": true, "kinetic_energy": "O 88%"}, {"frequency_cm-1": 355, "symmetry": "Bg", "relative_intensity": null, "raman_active": true, "kinetic_energy": "O 93%"}, {"frequency_cm-1": 358, "symmetry": "Ag", "relative_intensity": null, "raman_active": true, "kinetic_energy": "O 97%"}, {"frequency_cm-1": 393, "symmetry": "Bu (⊥ b)", "relative_intensity": 2, "raman_active": false, "kinetic_energy": "O 93%", "motion": "turns BO₄ groups"}, {"frequency_cm-1": 395, "symmetry": "Au (∥ b)", "relative_intensity": 2, "raman_active": false, "kinetic_energy": "O 75%, Ti 22%"}, {"frequency_cm-1": 435, "symmetry": "Ag", "relative_intensity": null, "raman_active": true, "kinetic_energy": "O 100%", "motion": "bends BO₄ groups"}, {"frequency_cm-1": 456, "symmetry": "Ag", "relative_intensity": null, "raman_active": true, "kinetic_energy": "O 99%", "motion": "bends BO₄ groups"}, {"frequency_cm-1": 456, "symmetry": "Au (∥ b)", "relative_intensity": 9, "raman_active": false, "kinetic_energy": "O 89%", "motion": "bends BO₄ groups"}, {"frequency_cm-1": 482, "symmetry": "Au (∥ b)", "relative_intensity": 1, "raman_active": false, "kinetic_energy": "O 99%", "motion": "bends BO₄ groups"}, {"frequency_cm-1": 485, "symmetry": "Ag", "relative_intensity": null, "raman_active": true, "kinetic_energy": "O 99%"}, {"frequency_cm-1": 532, "symmetry": "Bu (⊥ b)", "relative_intensity": 14, "raman_active": false, "kinetic_energy": "O 99%", "motion": "bends BO₄ groups"}, {"frequency_cm-1": 567, "symmetry": "Bu (⊥ b)", "relative_intensity": 100, "raman_active": false, "kinetic_energy": "O 92%", "motion": "stretches Ti–O"}, {"frequency_cm-1": 572, "symmetry": "Bg", "relative_intensity": null, "raman_active": true, "kinetic_energy": "O 100%", "motion": "bends BO₄ groups"}, {"frequency_cm-1": 581, "symmetry": "Au (∥ b)", "relative_intensity": 2, "raman_active": false, "kinetic_energy": "O 97%", "motion": "bends BO₄ groups"}, {"frequency_cm-1": 598, "symmetry": "Bg", "relative_intensity": null, "raman_active": true, "kinetic_energy": "O 99%", "motion": "bends BO₄ groups"}, {"frequency_cm-1": 601, "symmetry": "Bu (⊥ b)", "relative_intensity": 5, "raman_active": false, "kinetic_energy": "O 98%", "motion": "bends BO₄ groups"}, {"frequency_cm-1": 618, "symmetry": "Au (∥ b)", "relative_intensity": 14, "raman_active": false, "kinetic_energy": "Ti 64%, O 35%", "motion": "stretches Ti–O"}, {"frequency_cm-1": 644, "symmetry": "Ag", "relative_intensity": null, "raman_active": true, "kinetic_energy": "O 100%", "motion": "bends BO₄ groups"}, {"frequency_cm-1": 756, "symmetry": "Bu (⊥ b)", "relative_intensity": 45, "raman_active": false, "kinetic_energy": "B 83%", "motion": "stretches B–O antisymmetrically"}, {"frequency_cm-1": 773, "symmetry": "Bg", "relative_intensity": null, "raman_active": true, "kinetic_energy": "B 61%, O 39%"}, {"frequency_cm-1": 779, "symmetry": "Bg", "relative_intensity": null, "raman_active": true, "kinetic_energy": "B 82%, O 18%", "motion": "stretches B–O antisymmetrically"}, {"frequency_cm-1": 779, "symmetry": "Bu (⊥ b)", "relative_intensity": 47, "raman_active": false, "kinetic_energy": "B 85%", "motion": "stretches B–O antisymmetrically"}, {"frequency_cm-1": 783, "symmetry": "Ag", "relative_intensity": null, "raman_active": true, "kinetic_energy": "B 84%, O 16%", "motion": "stretches B–O antisymmetrically"}, {"frequency_cm-1": 788, "symmetry": "Au (∥ b)", "relative_intensity": 35, "raman_active": false, "kinetic_energy": "B 62%, O 35%", "motion": "stretches B–O antisymmetrically"}, {"frequency_cm-1": 812, "symmetry": "Au (∥ b)", "relative_intensity": 22, "raman_active": false, "kinetic_energy": "O 70%, B 26%", "motion": "stretches B–O"}, {"frequency_cm-1": 824, "symmetry": "Ag", "relative_intensity": null, "raman_active": true, "kinetic_energy": "O 93%", "motion": "stretches B–O symmetrically"}, {"frequency_cm-1": 925, "symmetry": "Bg", "relative_intensity": null, "raman_active": true, "kinetic_energy": "O 75%, B 24%", "motion": "stretches Ti–O"}]}}, "structure": {"cell": {"a": 6.373, "b": 8.538, "c": 6.892, "beta": 112.89}, "sites": [["Bi", "4e", 0, 0.3402, 0.25], ["Ti", "4a", 0, 0, 0], ["B", "4e", 0, 0.6821, 0.25], ["O", "4e", 0, 0.0747, 0.25], ["O", "8f", 0.0947, 0.2174, 0.6239], ["O", "8f", 0.1766, 0.4235, 0.903]], "relaxed_in": "r²SCAN", "starting_structure": "a calculated one from the Alexandria database"}, "ground_state": {"method": "r²SCAN", "program": "dft", "energy_above_hull_meV_per_atom": 92, "magnetic_order": "none"}, "notes_on_the_results": {"notes": ["No line or strength counts as a value, since the structure is unstable.", "The Born charges, as means over directions and each element's atoms, are 5.01 for Bi, 6.27 for Ti, 3.18 for B and −2.89 for O. A line's dipole needn't follow from the mean Born charges, since their principal values run from 3.54 to 5.92 for Bi, from 4.55 to 8.28 for Ti, from 2.58 to 3.75 for B and from −6.23 to −1.13 for O.", "An imaginary frequency means that in r²SCAN the crystal would distort along that vibration. Moving the atoms along the vibration at 72i cm⁻¹ would lower the space group to Cc.", "The remaining notes are on the crystal's structure and ground state.", "Without spin–orbit coupling, a wide gap in r²SCAN of an oxide of Bi is typically within about 10% of the measured edge of absorption."]}, "run_times": {"this_property": ["r²SCAN DFPT Γ-point phonons, permittivity and Born charges with their ground state (16 atoms, 100 k-points, further k-points of its own for the field's response): 49 s on 16 vCPUs (Intel Xeon)."]}}